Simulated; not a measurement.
{"formula": "Sr3TiTaO7", "space_group": "Imm2", "property": "electric field gradients and quadrupole couplings", "method": {"name": "r²SCAN+U (U = 1.4 eV on Ti)", "program": "dft", "known_error": "In our tests on 74 crystals, none a known magnet or with a U, 83 quadrupole couplings lay typically 10% from the measured ones, but small ones can be far off, and in four salts with nearly degenerate d orbitals Fe's Mössbauer splittings were mostly 1.6 to 3 times too large."}, "notes": ["The gradients are for atoms at rest. Vzz is the tensor's principal value of largest size. A coupling is the size of eQVzz/h, for the isotope's tabulated quadrupole moment Q (Stone, IAEA, INDC(NDS)-0833, 2021). A site's number counts its element's sites in the structure's order.", "Spin–orbit coupling is left out, which can move the gradients at and beside Ta. In our tests it moved some heavy elements' by next to nothing, and Bi's in Bi₂Se₃ by over half.", "The gradients are those of the magnetic state, whose order, uneven filling of the orbitals or slight distortion can give a site a gradient or an asymmetry that the structure's symmetry forbids. Where it makes a site's atoms differ, the largest is given. An NQR line leaves out the hyperfine field of that order, which would split it.", "The remaining notes are on the crystal's structure and ground state.", "r²SCAN+U can choose the wrong magnetic order, or give one to a crystal that really has none.", "A U can give moments to a compound with one d electron that really has none, as it does the metal SrVO₃, and VO₂, whose ions really pair.", "With a U, an order of the d orbitals can distort a crystal far more than it really does."], "caution": "Some of these results are doubtful; see the notes after them.", "structure": {"cell": {"a": 3.965, "b": 3.99, "c": 20.659}, "sites": [["Sr", "2a", 0, 0, 0], ["Sr", "2a", 0, 0, 0.1726], ["Sr", "2a", 0, 0, 0.3713], ["Ti", "2a", 0, 0, 0.5827], ["Ta", "2a", 0, 0, 0.7799], ["O", "2a", 0, 0, 0.4862], ["O", "2a", 0, 0, 0.686], ["O", "2a", 0, 0, 0.8777], ["O", "2b", 0, 0.5, 0.0886], ["O", "2b", 0, 0.5, 0.2819], ["O", "2b", 0, 0.5, 0.5861], ["O", "2b", 0, 0.5, 0.7821]], "relaxed_in": "r²SCAN+U (U = 1.4 eV on Ti)", "starting_structure": "a calculated one, made by putting other elements into a structure from the Materials Project or the Crystallography Open Database and relaxing it with the learned potential PET-OMat"}, "values": {"sites": {"Sr1": {"Vzz_1e21_V_per_m2": -3.53, "asymmetry": 0.41, "isotope": "87Sr", "quadrupole_coupling_size_MHz": 26.0, "highest_NQR_line_MHz": 4.28}, "Sr2": {"Vzz_1e21_V_per_m2": 1.71, "asymmetry": 0.35, "isotope": "87Sr", "quadrupole_coupling_size_MHz": 12.6, "highest_NQR_line_MHz": 2.08}, "Sr3": {"Vzz_1e21_V_per_m2": -7.69, "asymmetry": 0.01, "isotope": "87Sr", "quadrupole_coupling_size_MHz": 56.7, "highest_NQR_line_MHz": 9.46}, "Ti": {"Vzz_1e21_V_per_m2": -4.02, "asymmetry": 0.52, "Vzz_axis": "along b (towards a neighbouring O)", "isotope": "49Ti", "quadrupole_coupling_size_MHz": 24.0, "highest_NQR_line_MHz": 5.0}, "Ta": {"Vzz_1e21_V_per_m2": -5.21, "asymmetry": 0.69, "isotope": "181Ta", "quadrupole_coupling_size_MHz": 399, "highest_NQR_line_MHz": 81.2}, "O1": {"Vzz_1e21_V_per_m2": 1.37, "asymmetry": 0.23, "isotope": "17O", "quadrupole_coupling_size_MHz": 0.848, "highest_NQR_line_MHz": 0.252}, "O2": {"Vzz_1e21_V_per_m2": -0.54, "asymmetry": 0.72, "isotope": "17O", "quadrupole_coupling_size_MHz": 0.331, "highest_NQR_line_MHz": 0.092}, "O3": {"Vzz_1e21_V_per_m2": -1.49, "asymmetry": 0.05, "isotope": "17O", "quadrupole_coupling_size_MHz": 0.925, "highest_NQR_line_MHz": 0.277}, "O4": {"Vzz_1e21_V_per_m2": 0.91, "asymmetry": 0.04, "isotope": "17O", "quadrupole_coupling_size_MHz": 0.562, "highest_NQR_line_MHz": 0.169}, "O5": {"Vzz_1e21_V_per_m2": -0.97, "asymmetry": 0.56, "isotope": "17O", "quadrupole_coupling_size_MHz": 0.603, "highest_NQR_line_MHz": 0.172}, "O6": {"Vzz_1e21_V_per_m2": null}, "O7": {"Vzz_1e21_V_per_m2": -1.14, "asymmetry": 0.94, "isotope": "17O", "quadrupole_coupling_size_MHz": 0.706, "highest_NQR_line_MHz": 0.189}}}, "ground_state": {"method": "r²SCAN+U", "program": "dft", "energy_above_hull_meV_per_atom": 23, "magnetic_order": "ferromagnetic", "kind_of_order_is_decided_in_this_method": false}, "notes_on_the_results": {"notes": ["In 10²¹ V/m², Vzz comes out as +0.55 (asymmetry 0.79) at O6. That isn't given as a value, since it changes much with the k-points.", "At Ti, a coarser mesh of k-points changes the gradient by 16%.", "At Sr1, Sr2, Sr3, Ta, O1, O2, O3, O4, O5 and O7, a coarser mesh of k-points may change the gradient by up to a quarter, or by 0.04 × 10²¹ V/m² where it is small.", "Where the asymmetry is near 1, Vzz's sign and axis say little.", "The remaining notes are on the crystal's structure and ground state.", "The crystal's structure is within 0.1 Å of space group I4mm.", "The crystal's relaxation began in space group I4mm with 12 atoms in the primitive cell, and didn't keep that symmetry.", "The magnetic order is undecided, since the lowest states are too close to rank with confidence.", "The electrons with a U may settle in several states, and this is the lowest that a search found in this cell.", "The ground state's Fermi level lies about 1.2 eV above a gap of about 2.3 eV, with 1 electron between them for every 12 atoms.", "The crystal comes out as a metal with its U, which suits insulators: a U favours moments, and an order of charges or orbitals that would open a gap can be missed."]}, "run_times": {"this_property": ["r²SCAN+U single point with electric field gradients, 2 runs (12 atoms, spin-polarised): 48 s (560 k-points) and 1.9 min (1,152 k-points) on 16 vCPUs (AMD EPYC)."]}}